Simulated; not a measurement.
{"formula": "K2Tc3S6", "space_group": "C2/c", "property": "band gap", "method": {"name": "HSE06, without phonons or spin–orbit coupling, but for the values that name the coupling", "program": "dft", "known_error": "In our tests on 150 semiconductors to which it gave 1 to 4 eV, HSE06 missed the measured gap by 0.3 eV on average, and was up to about 1 eV too narrow in ionic ones."}, "notes": ["Coordinates of k are in the reciprocal axes of the conventional cell."], "values": {"band_gap_eV": 1.77, "gap_type": "direct", "valence_top_at": "zone-boundary point k = (1, 0, 0)", "conduction_bottom_at": "zone-boundary point k = (1, 0, 0)", "least_direct_gap_eV": 1.77, "band_gap_with_spin_orbit_eV": 1.76}, "structure": {"cell": {"a": 16.531, "b": 9.76, "c": 11.903, "beta": 91.49}, "sites": [["K", "4e", 0, 0.1055, 0.25], ["K", "4e", 0, 0.7137, 0.25], ["K", "8f", 0.1165, 0.2585, 0.0202], ["Tc", "8f", 0.1571, 0.3467, 0.4747], ["Tc", "8f", 0.2079, 0.1067, 0.4164], ["Tc", "8f", 0.2076, 0.1765, 0.6285], ["S", "8f", 0.0296, 0.471, 0.4261], ["S", "8f", 0.0842, 0.1392, 0.5187], ["S", "8f", 0.1481, 0.0849, 0.8033], ["S", "8f", 0.1645, 0.2772, 0.2829], ["S", "8f", 0.1644, 0.4057, 0.6684], ["S", "8f", 0.2428, 0.4618, 0.9334]], "relaxed_in": "r²SCAN", "starting_structure": "a calculated one from the Materials Project"}, "ground_state": {"method": "r²SCAN", "program": "dft", "energy_above_hull_meV_per_atom": 0, "band_gap_eV": 1.27, "magnetic_order": "none"}, "notes_on_the_results": {"notes": ["The gap with spin–orbit coupling is HSE06's, less the 0.01 eV that the coupling takes from the gap in r²SCAN on this structure."]}, "run_times": {"this_property": ["HSE06 single point with band energies (44 atoms, 9 k-points, bands at 5 k-points): 42 s on 32 vCPUs (AMD EPYC).", "r²SCAN+SOC single point with band energies (44 atoms, 16 k-points, with a search for the band edges over many further k-points): 64 s on 16 vCPUs (AMD EPYC).", "Together these used 39 vCPU-minutes.", "Of these, the runs added for a study of the band edges with spin–orbit coupling (methods run: r²SCAN+SOC) used 17 vCPU-minutes.", "A calculation may also rest on runs that weren't added for it."]}}